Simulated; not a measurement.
{"formula": "Sn3(PO4)F3", "space_group": "R3", "property": "band gap under pressure", "method": {"name": "r²SCAN, from cells of slightly less and more volume with the shape and atoms relaxed, at 0 K", "program": "dft", "known_error": "In our tests of r²SCAN on nine mostly stiff crystals without moments, the gap's dE/d ln V was on average 1.0 eV from the measured one and its dE/dP 7 meV per GPa, though a soft crystal's error per GPa can be many times that."}, "notes": ["The slopes leave out spin–orbit coupling, which can change them.", "The remaining notes are on the crystal's structure and ground state.", "The gap in r²SCAN is typically 20 to 30% too narrow, by our tests."], "caution": "Some of these results are doubtful; see the notes after them.", "structure": {"cell": {"a": 11.956, "c": 4.64}, "sites": [["Sn", "9b", 0.0962, 0.5487, 0], ["P", "3a", 0, 0, 0.8362], ["O", "3a", 0, 0, 0.5008], ["O", "9b", 0.0554, 0.1405, 0.9357], ["F", "9b", 0.1316, 0.3967, 0.0546]], "relaxed_in": "r²SCAN", "starting_structure": "a calculated one from the Open Quantum Materials Database"}, "values": {"gap_slope_with_pressure_meV_per_GPa": -53.1, "gap_slope_with_log_volume_eV": 0.91, "least_direct_gap_slope_with_log_volume_eV": 2.81, "hydrostatic_bulk_modulus_GPa": 17.2}, "ground_state": {"method": "r²SCAN", "program": "dft", "energy_above_hull_meV_per_atom": 0, "band_gap_eV": 4.28, "band_gap_with_spin_orbit_eV": 4.24, "magnetic_order": "none"}, "notes_on_the_results": {"notes": ["With 2% less and more volume (steps of 0.02 in ln V), and the shape and atoms relaxed, the pressure changes by +0.37 and −0.32 GPa, which is a bulk modulus of 17.2 GPa. Each 1% of volume changes a by 0.41% and c by 0.18%.", "The r²SCAN gap changes by −20 meV when squeezed and by +17 meV when stretched, so dE/d ln V is 0.91 eV and dE/dP is −53.1 meV per GPa.", "The least direct gap changes by −59 meV when squeezed and by +54 meV when stretched, so its dE/d ln V is 2.81 eV and its dE/dP is −163.3 meV per GPa.", "A slope of under 1 eV in the volume is within the method's error, so even its sign is unsure.", "The remaining notes are on the crystal's structure and ground state.", "The crystal's relaxation began in space group P1 with 11 atoms in the primitive cell, and ended within 0.03 Å of the higher symmetry of space group R3."]}, "run_times": {"this_property": ["r²SCAN relaxation in a fixed cell, 9 runs (11 atoms, 200 k-points): from 9 s (3 steps) to 36 s (6 steps) on 16 vCPUs, summing to 3.2 min.", "r²SCAN single point with band energies, 3 runs (11 atoms, 54 k-points): from 28 s (bands at 55 k-points) to 38 s (bands at 56 k-points) on 4 vCPUs (Intel Xeon), summing to 95 s.", "Together these used 58 vCPU-minutes."]}}